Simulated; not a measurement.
{"formula": "SnCl2", "space_group": "Pnma", "property": "relaxed structure and ground state", "method": {"name": "PBEsol", "program": "dft", "in_general": "The crystal is relaxed with density functional theory in a plane-wave PAW code, using PBEsol, a GGA functional, with spin. DFT starts from a learned potential's guess (PET-MAD or PET-OMat) where that lies near the starting structure, and from the starting structure too where the guess goes far. A few collinear magnetic orders are tried wherever a moment survives, and the relaxation keeps the starting symmetry unless such an order lowers it. All this is at 0 K, for perfectly ordered crystals, without zero-point energy, spin–orbit coupling, a Hubbard U or long-range dispersion forces."}, "structure": {"cell": {"a": 7.685, "b": 4.311, "c": 9.265}, "sites": [["Sn", "4c", 0.2318, 0.25, 0.074], ["Cl", "4c", 0.0172, 0.25, 0.8486], ["Cl", "4c", 0.1426, 0.25, 0.4186]], "relaxed_in": "PBEsol", "starting_structure": "a measured one from the Crystallography Open Database", "before_relaxation": {"space_group": "Pnma", "cell": {"a": 7.793, "b": 4.43, "c": 9.207}, "sites": [["Sn", "4c", 0.231, 0.25, 0.074], ["Cl", "4c", 0.022, 0.25, 0.845], ["Cl", "4c", 0.144, 0.25, 0.425]]}}, "values": {"volume_Å3_per_atom": 25.58, "density_g_per_cm3": 4.1, "formation_energy_eV_per_atom": -1.055, "band_gap_eV": 2.96, "least_direct_gap_eV": 3.19, "magnetic_order": "none"}, "measured": ["Measured at an unlisted temperature: a = 7.793 Å, b = 4.430 Å and c = 9.207 Å (Acta Crystallographica 14, 1002, 1961; COD 2310517). The relaxed volume is 3.4% smaller. In the measured cell, the relaxed fractional coordinates put every atom within 0.06 Å of its measured place."], "notes_on_the_results": {"notes": ["Relaxed SnCl₂: space group Pnma, 12 atoms in the primitive cell, 25.58 Å³ per atom, 4.10 g/cm³", "Neighbours: Sn has 7 Cl at 2.66 to 3.27 Å [2 more Cl at 3.85 Å]. Cl1 has 3 Sn (1 at 2.66 and 2 at 2.97 Å). Cl2 has 4 Sn (2 at 2.77, 1 at 3.16 and 1 at 3.27 Å, the nearest two 102° apart).", "The strongest bonds, judged by their lengths, form layers, and the shortest contact between those is Sn–Cl at 3.27 Å.", "Formation energy: −1.055 eV per atom, from white Sn (space group I4_1/amd; PBEsol puts this form 26 meV per atom lower than grey Sn) and Cl₂ molecules.", "Magnetism: no moments survive from a start with parallel spins.", "Band gap (PBEsol): 2.96 eV, indirect, from a point near k = (0, 0.36, 0) to the zone-boundary point k = (0.5, 0, 0.5). The least direct gap is 3.19 eV, at a point near k = (0.43, 0, 0.25). Here k is in the reciprocal axes of the conventional cell."]}, "run_times": {"this_calculation": ["PBEsol single point (12 atoms, 36 k-points, spin-polarised): 16 s on 4 vCPUs (Intel Xeon).", "PBEsol relaxation (12 atoms, 36 k-points, 11 steps): 37 s on 4 vCPUs (AMD EPYC).", "PBEsol relaxation (12 atoms, 126 k-points, 2 steps): 5 s on 16 vCPUs (AMD EPYC).", "PBEsol single point with band energies, 4 runs (12 atoms, 36 k-points): from 5 s (bands at 17 k-points) to 12 s (bands at 69 k-points) on 4 vCPUs (AMD EPYC), summing to 30 s.", "Together these used 6.9 vCPU-minutes."]}}